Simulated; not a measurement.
{"formula": "HoAuSn", "space_group": "F-43m", "property": "phonon spectrum", "method": {"name": "harmonic phonons by finite displacements in r²SCAN", "program": "Our DFT code for the forces and phonopy 4.13 for the interpolation, with our own scripts for the force constants and sums", "known_error": "In our tests of r²SCAN on insulators without moments, the highest optical frequency at Γ, without any longitudinal shift, was typically 1.3% from the measured one (91 crystals) and the entropy at 298 K 1.2% (62), with nine in ten within about 6 and 4%, but one soft polar mode was 30% too low."}, "notes": ["The force constants are from frozen waves at 6 distinct wavevectors, on a superlattice that is at least 13 Å across.", "The sums over the modes are given whether or not the crystal survives to each temperature, and leave out anharmonicity and thermal expansion.", "The sums also lack the part of the 4f electrons that are held in the core.", "An instability between the calculated wavevectors could be missed, as could a weak one to a uniform strain.", "The Debye temperature is that of a Debye spectrum with the same mean frequency, and can lie far from the usual one, which rests on the sound waves.", "The dispersion's lines are in the reciprocal axes of the conventional cell, and run from Γ up to the wave that doubles the primitive cell. A point with * is interpolated, which is least sure for the lowest branches, and can make a real mode imaginary. Without the LO–TO splitting, its longitudinal modes may be too low at ζ = 0, and any interpolated point is less sure.", "Our tests of these vibrations against measurement had no crystal with a partly filled 4f shell in the core.", "The values leave out spin–orbit coupling.", "The remaining notes are on the crystal's structure and ground state.", "Ho is calculated as trivalent, with its 4f electrons held in the core, so their moment and levels are left out. Its PAW file is pslibrary's, regenerated with an added f projector that was set by agreement with VASP.", "In an intermetallic compound, boride, carbide or silicide of a transition metal, the gap in r²SCAN can be too wide as well as too narrow.", "With spin–orbit coupling a gap in r²SCAN is usually too narrow, so it needn't be nearer the real one than the gap without.", "The ground state's values with spin–orbit coupling are our DFT code's without it, plus the changes that VASP finds in r²SCAN, since our DFT code can't add it with our PAW files that hold 4f electrons in the core."], "caution": "Some of these results are doubtful; see the notes after them.", "values": {"has_imaginary_modes": false, "highest_frequency_cm-1": 159, "optical_frequencies_at_gamma_cm-1": [131, 131, 131, 138, 138, 138], "frequencies_at_zone_boundary_cm-1": {"L": [58, 58, 90, 119, 119, 130, 144, 144, 147], "X": [72, 72, 91, 100, 100, 100, 157, 157, 159]}, "dispersion_cm-1": {"(ζ, 0, 0)": {"ζ = 0": [0, 0, 0, 131, 131, 131, 138, 138, 138], "ζ = 1/4*": [26, 26, 45, 125, 125, 130, 137, 144, 144], "ζ = 1/2": [47, 47, 79, 116, 116, 118, 144, 152, 152], "ζ = 3/4*": [64, 64, 93, 102, 106, 106, 154, 156, 156], "ζ = 1": [72, 72, 91, 100, 100, 100, 157, 157, 159]}, "(ζ, ζ, 0)": {"ζ = 0": [0, 0, 0, 131, 131, 131, 138, 138, 138], "ζ = 1/4*": [32, 36, 62, 119, 124, 130, 137, 144, 148], "ζ = 1/2": [57, 63, 90, 102, 119, 132, 140, 143, 156], "ζ = 3/4*": [69, 73, 88, 93, 106, 121, 151, 152, 158], "ζ = 1": [72, 72, 91, 100, 100, 100, 157, 157, 159]}, "(ζ, ζ, ζ)": {"ζ = 0": [0, 0, 0, 131, 131, 131, 138, 138, 138], "ζ = 1/8*": [21, 21, 41, 125, 129, 129, 140, 140, 143], "ζ = 1/4*": [39, 39, 75, 117, 125, 125, 142, 142, 149], "ζ = 3/8*": [53, 53, 90, 121, 121, 122, 144, 144, 149], "ζ = 1/2": [58, 58, 90, 119, 119, 130, 144, 144, 147]}}, "density_of_states": {"bin_width_cm-1": 10, "percent_of_modes": [0, 0, 1, 1, 2, 6, 10, 4, 7, 7, 8, 10, 8, 5, 15, 16]}, "mean_frequency_cm-1": 111, "mean_frequency_by_element_cm-1": {"Ho": 112, "Au": 94, "Sn": 126}, "debye_temperature_of_the_mean_frequency_K": 212, "widest_gap_cm-1": 0, "zero_point_energy_meV_per_atom": 20.6, "vibrational_free_energy_meV_per_atom": {"50 K": 20, "100 K": 13, "200 K": -14, "298 K": -52, "600 K": -216, "1000 K": -492}, "vibrational_entropy_J_per_K_mol_atoms": {"50 K": 6.3, "100 K": 17.7, "200 K": 33.0, "298 K": 42.6, "600 K": 59.8, "1000 K": 72.5}, "isochoric_heat_capacity_J_per_K_mol_atoms": {"50 K": 11.9, "100 K": 20.1, "200 K": 23.6, "298 K": 24.3, "600 K": 24.8, "1000 K": 24.9}, "isochoric_specific_heat_at_298_K_J_per_g_K": 0.152, "mean_on_site_force_constant_N_per_m": {"Ho": 133, "Au": 116, "Sn": 117}, "rms_displacement_along_one_axis_at_298_K_Å": {"Ho": 0.078, "Au": 0.083, "Sn": 0.077}, "rms_displacement_along_one_axis_at_0_K_Å": {"Ho": 0.033, "Au": 0.033, "Sn": 0.035}}, "structure": {"cell": {"a": 6.657}, "sites": [["Ho", "4a", 0, 0, 0], ["Au", "4c", 0.25, 0.25, 0.25], ["Sn", "4b", 0.5, 0.5, 0.5]], "relaxed_in": "r²SCAN", "starting_structure": "a measured one from the Crystallography Open Database"}, "ground_state": {"method": "r²SCAN", "program": "our DFT code", "energy_above_hull_meV_per_atom": 0, "magnetic_order_without_4f_moments": "none"}, "notes_on_the_results": {"notes": ["With so small a gap the electrons are smeared by 0.15 eV, as a metal's are, which can put some of them across it.", "The band gap in r²SCAN is too small for Born charges, so the LO–TO splitting is left out near Γ, and the top of each band of modes may be too low. So may the highest frequency, and any gap between the bands may be too wide or not be real.", "The zone's boundary is listed only where a wave doubles the cell. The softest mode there has 60% of its kinetic energy on Au, 30% on Ho and 11% on Sn, and moves the atoms mostly across the wavevector. Au moves furthest.", "The spectrum has no gap wider than 6 cm⁻¹."]}, "run_times": {"this_property": ["Our DFT code, r²SCAN single point (3 atoms, 12×12×12 k-mesh): 12 s on 4 vCPUs (AMD EPYC).", "Our DFT code, r²SCAN single point, 14 runs: from 17 s (3 atoms, 12×12×12 k-mesh) to 78 s (12 atoms, 432 k-points) on 16 vCPUs (AMD EPYC), summing to 11 min.", "phonopy, phonon spectrum and thermal properties from given force constants (3 atoms): 1 s on 4 vCPUs (Intel Xeon).", "phonopy, phonon density of states from given force constants (3 atoms): 1 s on 4 vCPUs (Intel Xeon).", "phonopy, phonon dispersion from given force constants (3 atoms): 1 s on 4 vCPUs (Intel Xeon).", "Together these used 3.0 vCPU-hours."]}}